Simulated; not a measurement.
{"formula": "Na3PdH4", "space_group": "Pmn2_1", "property": "orbital make-up of the electronic states", "method": {"name": "r²SCAN, with Löwdin's projections of the states", "program": "our DFT code", "known_error": "In our tests on 61 crystals, our DFT code and VASP agreed within 0.05 eV on a centre and 1 point on a share nine times in ten, but another choice of orbitals often changes a share by 10 to 60% of itself, and typically moves a centre by 0.1 eV, or by 0.3 for an early metal's d and 0.7 for a metal's p."}, "notes": ["Our DFT code projects the states on free atoms' orbitals, made orthogonal by Löwdin's method, and our own script averages over energy, so counts and shares are approximate.", "A shell's centre is the mean energy of the middle 80% of its filled states, over all its element's atoms, and its marks are the means around their 10% and 90% points. Its count includes its share of the bonds, so a formally empty shell has one too.", "Energies are from the Fermi level, and states are counted down to −12 eV. A shell may have gaps between its marks, so its centre is a mean and needn't be a level. Weight in a distant band can pull a mark far out, and the centre too.", "Densities of states are of both spins, and are converged to about 5%, except beside narrow peaks and in dips. Those at the Fermi level are averaged over about 0.1 eV, so beside a steep edge they take in its tail."], "caution": "Some of these results are doubtful; see the notes after them.", "structure": {"cell": {"a": 7.801, "b": 5.575, "c": 4.81}, "sites": [["Na", "2a", 0, 0.1451, 0], ["Na", "4b", 0.2489, 0.6937, 0.0088], ["Pd", "2a", 0, 0.7739, 0.533], ["H", "2a", 0, 0.0735, 0.479], ["H", "2a", 0, 0.518, 0.71], ["H", "4b", 0.2134, 0.7549, 0.499]], "relaxed_in": "r²SCAN", "starting_structure": "a calculated one from the Alexandria database"}, "values": {"filled_shells": {"Pd 4d": {"electrons_per_atom": 9.3, "centre_eV": -4.05, "lower_mark_eV": -6.8, "upper_mark_eV": -3.0}, "H 1s": {"electrons_per_atom": 1.4, "centre_eV": -5.12, "lower_mark_eV": -7.3, "upper_mark_eV": -2.6}}, "states_at_the_fermi_level_per_eV_per_atom": 0.12, "mean_states_per_eV_per_atom_in_ranges_from_the_fermi_level": {"−1.5 to 0 eV": 0.083, "−0.3 to 0 eV": 0.15, "0 to 0.3 eV": 0.12, "0 to 1.5 eV": 0.14}, "shares_at_the_fermi_level_percent": {"H 1s": 31, "Pd 4d": 18, "the rest": 51}, "states_at_the_fermi_level_per_eV_per_atom_of_its_element": {"Pd 4d": 0.18, "H 1s": 0.076}}, "ground_state": {"method": "r²SCAN", "program": "our DFT code", "energy_above_hull_meV_per_atom": 63, "magnetic_order": "none"}, "notes_on_the_results": {"notes": ["Within 1.5 eV of the Fermi level the density of states, per eV and atom and averaged over about 0.1 eV, is highest (0.25) at +1.35 eV. Unaveraged, it is under 0.002, as in a gap or a very light band, from about −2.63 to −0.83 eV.", "The rest of the states lies in shells that aren't named, such as most elements' outer s, or in no orbital, as between the atoms. At the Fermi level it is so large that the named shells are a poor description. Most metals' empty p shells aren't projected on, so their neighbours' counts and shares take in part of that weight."]}, "run_times": {"this_property": ["Our DFT code, r²SCAN single point with density of states (16 atoms, 280 k-points, 1,512-point k-mesh for the density of states): 20 s on 16 vCPUs (AMD EPYC)."]}}